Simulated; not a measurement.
{"material": "amorphous Al₀.₉Zr₀.₁O₁.₁₃N₀.₂₈ on GaN", "family": "amorphous insulators on GaN and silicon carbide", "design": {"channel": "GaN", "host": "Al", "guest": "Zr", "share": 0.1, "nitrogen": 0.2}, "what": "one periodic stack of amorphous Al₀.₉Zr₀.₁O₁.₁₃N₀.₂₈ and GaN(0001), with two interfaces", "formula": "Al49Ga120Zr5H18N137O67", "method": "Quenched from the melt with the learned potential PET-MAD, and partly relaxed in r²SCAN with the channel's inner planes held. The barriers use this stack's line-up, HSE06 edges for the channel, and dielectric-dependent PBE0 edges for the vibrating glass. The channel is two mirrored halves, whose backs are capped with hydrogen and face each other across a gap.", "check_against_measurements": {"summary": "Barriers for holes were compared with 18 photoemission values from three groups, mostly of simple oxides on GaN. A change of insulator within one group's values was 0.63 eV off, against 1.03 eV for predicting no change, but among the metal oxides alone it was hardly better than predicting no change. Barriers for electrons failed the same check (1.6 eV off, no better than no change), and oxynitrides, the interface's own dipole and the other properties are unchecked.", "properties": {"barrier for holes": {"bar": "missed, with an error in a change of 0.63 eV, where 0.5 was allowed and predicting no change gives 1.03", "least_change_taken_as_resolved": "0.65 eV"}}, "failed": {"barrier for electrons": "an error in a change of 1.63 eV, against a bar of 0.50 and 1.60 for predicting no change"}}, "known_limit": "Against 12 measured cases on GaN and SiC, ten of this method's conduction edges were within about 0.8 eV, as often high as low. MgO's was about 3 eV too low, and that of an oxide of Al and Ti 1.5 eV too high. So a change in the barrier for electrons between insulators was no better than predicting none.", "caveats": ["By our own rule, a cell is partly crystallised if its cations' strongest Bragg peak is over half a perfect crystal's. Glassy ones have 0.15 to 0.4 of it, and some lie between.", "The hybrid's gaps of these glasses can miss those of real films by about 2 eV either way. Silica's is 9.9 eV against a measured 8.9 (Afanas'ev and Stesmans, 2000), and MgO's barriers on GaN are 2.3 eV for holes and 0.1 for electrons, against a measured 1.2 and 2.8 (Supardan and colleagues, 2019)."], "against_photoemission": "This very pair wasn't compared. In the check's Al₂O₃ on GaN, the insulator's conduction edge over the channel's valence edge is 0.13 eV above the median of 3 series of measurements (whose values span 0.8 eV), and the barrier for holes is within 0.1 eV of the median of 2 series of measurements (whose values span 0.8 eV). Nitrogen moves the valence edge, and this design may miss by another amount.", "quench_ps": 13.8, "partly_crystallised": false, "strongest_bragg_peak_of_the_cations": 0.18, "barriers_ev": {"electrons": 2.035, "holes": 0.658}, "r2scan_gap_at_one_k_point_ev": 1.721, "largest_force_left_ev_angstrom": 0.079, "structure_from_learned_potential": {"lattice_angstrom": [[9.567, 5.524, 0.0], [-9.567, 5.524, 0.0], [0.0, 0.0, 45.726]], "sites_fractional": [["Ga", 0.0052, 0.5014, 0.6123], ["Ga", 0.1709, 0.8344, 0.6115], ["Ga", 0.0002, 0.9966, 0.6126], ["Ga", 0.1706, 0.3328, 0.6163], ["Ga", 0.3384, 0.6714, 0.6126], ["Ga", 0.3462, 0.1654, 0.6141], ["Ga", 0.4953, 0.5029, 0.6146], ["Ga", 0.6725, 0.8338, 0.6131], ["Ga", 0.515, 0.0004, 0.6152], ["Ga", 0.6729, 0.3418, 0.6135], ["Ga", 0.8393, 0.668, 0.6104], ["Ga", 0.8403, 0.17, 0.6165], ["N", 0.1681, 0.668, 0.598], ["N", 0.3441, 0.9988, 0.6], ["N", 0.1743, 0.1644, 0.6017], ["N", 0.3306, 0.4991, 0.5993], ["N", 0.5096, 0.836, 0.5986], ["N", 0.5031, 0.3385, 0.6008], ["N", 0.6673, 0.6631, 0.5996], ["N", 0.8362, 0.0029, 0.5997], ["N", 0.6737, 0.1734, 0.6014], ["N", 0.8382, 0.501, 0.5983], ["N", 0.0054, 0.8362, 0.5981], ["N", 0.0051, 0.333, 0.5998], ["Ga", 0.1667, 0.6665, 0.5561], ["Ga", 0.3353, 0.9998, 0.557], ["Ga", 0.168, 0.167, 0.5577], ["Ga", 0.3323, 0.4994, 0.557], ["Ga", 0.5011, 0.8339, 0.5565], ["Ga", 0.5004, 0.3346, 0.5572], ["Ga", 0.6657, 0.6659, 0.5567], ["Ga", 0.8331, 0.0007, 0.557], ["Ga", 0.668, 0.1673, 0.5577], ["Ga", 0.8341, 0.4996, 0.5561], ["Ga", 0.0011, 0.8342, 0.5558], ["Ga", 0.0007, 0.3327, 0.5573], ["N", 0.0, 0.5, 0.5428], ["N", 0.1667, 0.8333, 0.5428], ["N", 0.0, 0.0, 0.5428], ["N", 0.1667, 0.3333, 0.5428], ["N", 0.3333, 0.6667, 0.5428], ["N", 0.3333, 0.1667, 0.5428], ["N", 0.5, 0.5, 0.5428], ["N", 0.6667, 0.8333, 0.5428], ["N", 0.5, 0.0, 0.5428], ["N", 0.6667, 0.3333, 0.5428], ["N", 0.8333, 0.6667, 0.5428], ["N", 0.8333, 0.1667, 0.5428], ["Ga", 0.0, 0.5, 0.5], ["Ga", 0.1667, 0.8333, 0.5], ["Ga", 0.0, 0.0, 0.5], ["Ga", 0.1667, 0.3333, 0.5], ["Ga", 0.3333, 0.6667, 0.5], ["Ga", 0.3333, 0.1667, 0.5], ["Ga", 0.5, 0.5, 0.5], ["Ga", 0.6667, 0.8333, 0.5], ["Ga", 0.5, 0.0, 0.5], ["Ga", 0.6667, 0.3333, 0.5], ["Ga", 0.8333, 0.6667, 0.5], ["Ga", 0.8333, 0.1667, 0.5], ["N", 0.1667, 0.6667, 0.486], ["N", 0.3333, 1.0, 0.486], ["N", 0.1667, 0.1667, 0.486], ["N", 0.3333, 0.5, 0.486], ["N", 0.5, 0.8333, 0.486], ["N", 0.5, 0.3333, 0.486], ["N", 0.6667, 0.6667, 0.486], ["N", 0.8333, 1.0, 0.486], ["N", 0.6667, 0.1667, 0.486], ["N", 0.8333, 0.5, 0.486], ["N", 0.0, 0.8333, 0.486], ["N", 1.0, 0.3333, 0.486], ["Ga", 0.1667, 0.6667, 0.4432], ["Ga", 0.3333, 1.0, 0.4432], ["Ga", 0.1667, 0.1667, 0.4432], ["Ga", 0.3333, 0.5, 0.4432], ["Ga", 0.5, 0.8333, 0.4432], ["Ga", 0.5, 0.3333, 0.4432], ["Ga", 0.6667, 0.6667, 0.4432], ["Ga", 0.8333, 1.0, 0.4432], ["Ga", 0.6667, 0.1667, 0.4432], ["Ga", 0.8333, 0.5, 0.4432], ["Ga", 0.0, 0.8333, 0.4432], ["Ga", 1.0, 0.3333, 0.4432], ["N", 0.0, 0.5, 0.4292], ["N", 0.1667, 0.8333, 0.4292], ["N", 0.0, 0.0, 0.4292], ["N", 0.1667, 0.3333, 0.4292], ["N", 0.3333, 0.6667, 0.4292], ["N", 0.3333, 0.1667, 0.4292], ["N", 0.5, 0.5, 0.4292], ["N", 0.6667, 0.8333, 0.4292], ["N", 0.5, 0.0, 0.4292], ["N", 0.6667, 0.3333, 0.4292], ["N", 0.8333, 0.6667, 0.4292], ["N", 0.8333, 0.1667, 0.4292], ["Ga", 0.0, 0.5, 0.3864], ["Ga", 0.1667, 0.8333, 0.3864], ["Ga", 0.0, 0.0, 0.3864], ["Ga", 0.1667, 0.3333, 0.3864], ["Ga", 0.3333, 0.6667, 0.3864], ["Ga", 0.3333, 0.1667, 0.3864], ["Ga", 0.5, 0.5, 0.3864], ["Ga", 0.6667, 0.8333, 0.3864], ["Ga", 0.5, 0.0, 0.3864], ["Ga", 0.6667, 0.3333, 0.3864], ["Ga", 0.8333, 0.6667, 0.3864], ["Ga", 0.8333, 0.1667, 0.3864], ["N", 0.1667, 0.6667, 0.3724], ["N", 0.3333, 1.0, 0.3724], ["N", 0.1667, 0.1667, 0.3724], ["N", 0.3333, 0.5, 0.3724], ["N", 0.5, 0.8333, 0.3724], ["N", 0.5, 0.3333, 0.3724], ["N", 0.6667, 0.6667, 0.3724], ["N", 0.8333, 1.0, 0.3724], ["N", 0.6667, 0.1667, 0.3724], ["N", 0.8333, 0.5, 0.3724], ["N", 0.0, 0.8333, 0.3724], ["N", 1.0, 0.3333, 0.3724], ["H", 0.3333, 1.0, 0.3501], ["H", 0.1667, 0.1667, 0.3501], ["H", 0.3333, 0.5, 0.3501], ["H", 0.5, 0.8333, 0.3501], ["H", 0.6667, 0.6667, 0.3501], ["H", 0.6667, 0.1667, 0.3501], ["H", 0.8333, 0.5, 0.3501], ["H", 0.0, 0.8333, 0.3501], ["H", 1.0, 0.3333, 0.3501], ["Ga", 0.0063, 0.5084, 0.001], ["Ga", 0.1741, 0.8383, 0.001], ["Ga", 0.9946, 0.9917, 0.9978], ["Ga", 0.17, 0.3353, 0.0011], ["Ga", 0.3392, 0.6738, 0.0018], ["Ga", 0.3297, 0.1693, 0.9973], ["Ga", 0.5029, 0.5019, 0.0008], ["Ga", 0.6675, 0.8393, 0.0012], ["Ga", 0.5048, 0.0095, 0.9995], ["Ga", 0.6839, 0.3412, 0.9938], ["Ga", 0.8352, 0.6674, 0.0022], ["Ga", 0.8335, 0.1629, 0.0018], ["N", 0.1712, 0.6728, 0.0157], ["N", 0.3372, 0.0082, 0.0132], ["N", 0.162, 0.1626, 0.0125], ["N", 0.3369, 0.501, 0.015], ["N", 0.5047, 0.8442, 0.0145], ["N", 0.5052, 0.333, 0.0098], ["N", 0.6668, 0.6689, 0.0146], ["N", 0.838, 0.9987, 0.0153], ["N", 0.6703, 0.1733, 0.0137], ["N", 0.8363, 0.5019, 0.0143], ["N", 0.0051, 0.8343, 0.0135], ["N", 0.0021, 0.3359, 0.0126], ["Ga", 0.1671, 0.6675, 0.0576], ["Ga", 0.3344, 0.0014, 0.0564], ["Ga", 0.1659, 0.1652, 0.0561], ["Ga", 0.3341, 0.5003, 0.0573], ["Ga", 0.501, 0.8355, 0.057], ["Ga", 0.5016, 0.3326, 0.055], ["Ga", 0.6663, 0.6669, 0.0571], ["Ga", 0.8344, 0.9995, 0.0573], ["Ga", 0.6666, 0.1681, 0.0562], ["Ga", 0.8326, 0.4989, 0.0566], ["Ga", 0.001, 0.834, 0.0567], ["Ga", 0.0003, 0.3338, 0.0566], ["N", 0.0, 0.5, 0.0708], ["N", 0.1667, 0.8333, 0.0708], ["N", 0.0, 0.0, 0.0708], ["N", 0.1667, 0.3333, 0.0708], ["N", 0.3333, 0.6667, 0.0708], ["N", 0.3333, 0.1667, 0.0708], ["N", 0.5, 0.5, 0.0708], ["N", 0.6667, 0.8333, 0.0708], ["N", 0.5, 0.0, 0.0708], ["N", 0.6667, 0.3333, 0.0708], ["N", 0.8333, 0.6667, 0.0708], ["N", 0.8333, 0.1667, 0.0708], ["Ga", 0.0, 0.5, 0.1136], ["Ga", 0.1667, 0.8333, 0.1136], ["Ga", 0.0, 0.0, 0.1136], ["Ga", 0.1667, 0.3333, 0.1136], ["Ga", 0.3333, 0.6667, 0.1136], ["Ga", 0.3333, 0.1667, 0.1136], ["Ga", 0.5, 0.5, 0.1136], ["Ga", 0.6667, 0.8333, 0.1136], ["Ga", 0.5, 0.0, 0.1136], ["Ga", 0.6667, 0.3333, 0.1136], ["Ga", 0.8333, 0.6667, 0.1136], ["Ga", 0.8333, 0.1667, 0.1136], ["N", 0.1667, 0.6667, 0.1276], ["N", 0.3333, 1.0, 0.1276], ["N", 0.1667, 0.1667, 0.1276], ["N", 0.3333, 0.5, 0.1276], ["N", 0.5, 0.8333, 0.1276], ["N", 0.5, 0.3333, 0.1276], ["N", 0.6667, 0.6667, 0.1276], ["N", 0.8333, 1.0, 0.1276], ["N", 0.6667, 0.1667, 0.1276], ["N", 0.8333, 0.5, 0.1276], ["N", 0.0, 0.8333, 0.1276], ["N", 1.0, 0.3333, 0.1276], ["Ga", 0.1667, 0.6667, 0.1704], ["Ga", 0.3333, 1.0, 0.1704], ["Ga", 0.1667, 0.1667, 0.1704], ["Ga", 0.3333, 0.5, 0.1704], ["Ga", 0.5, 0.8333, 0.1704], ["Ga", 0.5, 0.3333, 0.1704], ["Ga", 0.6667, 0.6667, 0.1704], ["Ga", 0.8333, 1.0, 0.1704], ["Ga", 0.6667, 0.1667, 0.1704], ["Ga", 0.8333, 0.5, 0.1704], ["Ga", 0.0, 0.8333, 0.1704], ["Ga", 1.0, 0.3333, 0.1704], ["N", 0.0, 0.5, 0.1844], ["N", 0.1667, 0.8333, 0.1844], ["N", 0.0, 0.0, 0.1844], ["N", 0.1667, 0.3333, 0.1844], ["N", 0.3333, 0.6667, 0.1844], ["N", 0.3333, 0.1667, 0.1844], ["N", 0.5, 0.5, 0.1844], ["N", 0.6667, 0.8333, 0.1844], ["N", 0.5, 0.0, 0.1844], ["N", 0.6667, 0.3333, 0.1844], ["N", 0.8333, 0.6667, 0.1844], ["N", 0.8333, 0.1667, 0.1844], ["Ga", 0.0, 0.5, 0.2272], ["Ga", 0.1667, 0.8333, 0.2272], ["Ga", 0.0, 0.0, 0.2272], ["Ga", 0.1667, 0.3333, 0.2272], ["Ga", 0.3333, 0.6667, 0.2272], ["Ga", 0.3333, 0.1667, 0.2272], ["Ga", 0.5, 0.5, 0.2272], ["Ga", 0.6667, 0.8333, 0.2272], ["Ga", 0.5, 0.0, 0.2272], ["Ga", 0.6667, 0.3333, 0.2272], ["Ga", 0.8333, 0.6667, 0.2272], ["Ga", 0.8333, 0.1667, 0.2272], ["N", 0.1667, 0.6667, 0.2412], ["N", 0.3333, 1.0, 0.2412], ["N", 0.1667, 0.1667, 0.2412], ["N", 0.3333, 0.5, 0.2412], ["N", 0.5, 0.8333, 0.2412], ["N", 0.5, 0.3333, 0.2412], ["N", 0.6667, 0.6667, 0.2412], ["N", 0.8333, 1.0, 0.2412], ["N", 0.6667, 0.1667, 0.2412], ["N", 0.8333, 0.5, 0.2412], ["N", 0.0, 0.8333, 0.2412], ["N", 1.0, 0.3333, 0.2412], ["H", 0.3333, 1.0, 0.2635], ["H", 0.1667, 0.1667, 0.2635], ["H", 0.3333, 0.5, 0.2635], ["H", 0.5, 0.8333, 0.2635], ["H", 0.6667, 0.6667, 0.2635], ["H", 0.6667, 0.1667, 0.2635], ["H", 0.8333, 0.5, 0.2635], ["H", 0.0, 0.8333, 0.2635], ["H", 1.0, 0.3333, 0.2635], ["O", 0.9674, 0.3511, 0.7086], ["Al", 0.9118, 0.7089, 0.8155], ["O", 0.0438, 0.5492, 0.8614], ["O", 0.0049, 0.1584, 0.9221], ["Al", 0.5572, 0.6652, 0.6759], ["Zr", 0.8143, 0.9755, 0.9304], ["O", 0.9337, 0.2369, 0.8621], ["N", 0.3351, 0.6691, 0.9619], ["Al", 0.92, 0.3789, 0.8459], ["O", 0.5549, 0.1632, 0.7985], ["O", 0.1037, 0.8184, 0.7415], ["Al", 0.5273, 0.8221, 0.8427], ["O", 0.9615, 0.3731, 0.8092], ["O", 0.5047, 0.0548, 0.9574], ["O", 0.2429, 0.5116, 0.8604], ["Al", 0.34, 0.0177, 0.9419], ["Zr", 0.3746, 0.2711, 0.7419], ["Al", 0.8746, 0.033, 0.7367], ["N", 0.008, 0.5154, 0.6545], ["O", 0.8243, 0.3499, 0.7615], ["N", 0.4323, 0.3315, 0.6992], ["O", 0.0732, 0.9071, 0.9087], ["O", 0.7331, 0.9999, 0.7104], ["N", 0.4637, 0.1817, 0.8486], ["Al", 0.6749, 0.5218, 0.7872], ["Al", 0.0836, 0.1439, 0.7789], ["O", 0.7422, 0.3291, 0.8522], ["Al", 0.4641, 0.0354, 0.7733], ["N", 0.7648, 0.7676, 0.9149], ["Al", 0.8167, 0.3598, 0.7231], ["Zr", 0.0733, 0.753, 0.8808], ["Al", 0.4933, 0.0711, 0.7203], ["O", 0.898, 0.8267, 0.7072], ["O", 0.8142, 0.6657, 0.9621], ["Zr", 0.7341, 0.755, 0.8708], ["O", 0.8297, 0.9677, 0.8768], ["O", 0.9333, 0.6369, 0.9154], ["Al", 0.3772, 0.9963, 0.8629], ["O", 0.3439, 0.0199, 0.9025], ["O", 0.451, 0.5126, 0.6549], ["O", 0.7568, 0.1305, 0.8172], ["O", 0.697, 0.8833, 0.8291], ["O", 0.757, 0.7088, 0.8062], ["O", 0.5541, 0.9946, 0.7473], ["O", 0.3943, 0.9503, 0.6926], ["O", 0.5814, 0.4275, 0.8214], ["O", 0.2066, 0.2867, 0.7542], ["N", 0.2477, 0.126, 0.7963], ["O", 0.5292, 0.9804, 0.8526], ["Al", 0.2807, 0.9945, 0.6735], ["Al", 0.7174, 0.1056, 0.6816], ["N", 0.2653, 0.2496, 0.8979], ["O", 0.8741, 0.683, 0.6505], ["Al", 0.0644, 0.9352, 0.7217], ["O", 0.6848, 0.6333, 0.6892], ["O", 0.7066, 0.6039, 0.7534], ["Al", 0.8547, 0.5315, 0.6686], ["N", 0.9621, 0.0336, 0.8137], ["Al", 0.6669, 0.6728, 0.9478], ["Al", 0.3005, 0.7182, 0.7851], ["Al", 0.8345, 0.8002, 0.6699], ["O", 0.4047, 0.1485, 0.6531], ["O", 0.689, 0.3913, 0.6541], ["Al", 0.1944, 0.9401, 0.7733], ["Al", 0.341, 0.5219, 0.9496], ["Al", 0.9854, 0.5083, 0.7848], ["Al", 0.7883, 0.8776, 0.7968], ["O", 0.9044, 0.7202, 0.8546], ["O", 0.2834, 0.1368, 0.9551], ["O", 0.5782, 0.4862, 0.8785], ["O", 0.8591, 0.5525, 0.7973], ["Al", 0.2011, 0.6942, 0.9474], ["Al", 0.9005, 0.4805, 0.9352], ["Al", 0.115, 0.0095, 0.823], ["Al", 0.1536, 0.5252, 0.8934], ["O", 0.175, 0.9837, 0.8573], ["O", 0.2126, 0.855, 0.959], ["Al", 0.0794, 0.3017, 0.7308], ["O", 0.0133, 0.1376, 0.7085], ["O", 0.2148, 0.3472, 0.9609], ["Al", 0.4465, 0.2457, 0.8074], ["Al", 0.1744, 0.678, 0.6645], ["N", 0.7443, 0.3437, 0.9541], ["Al", 0.2141, 0.0684, 0.8911], ["O", 0.2565, 0.8051, 0.8575], ["O", 0.6846, 0.8023, 0.653], ["O", 0.3952, 0.7094, 0.7547], ["N", 0.6491, 0.2174, 0.7015], ["N", 0.8721, 0.1847, 0.658], ["Zr", 0.3777, 0.451, 0.8799], ["Al", 0.9327, 0.7884, 0.9335], ["Al", 0.4566, 0.8462, 0.6746], ["O", 0.2971, 0.5084, 0.9126], ["Al", 0.78, 0.643, 0.7204], ["O", 0.733, 0.8921, 0.7605], ["O", 0.1829, 0.0335, 0.6956], ["O", 0.9629, 0.9497, 0.9571], ["Al", 0.544, 0.2845, 0.6782], ["O", 0.5304, 0.7019, 0.8689], ["N", 0.9489, 0.1878, 0.7615], ["N", 0.8769, 0.5478, 0.7098], ["O", 0.0982, 0.5642, 0.7539], ["O", 0.1941, 0.6743, 0.703], ["O", 0.5838, 0.9951, 0.6545], ["Al", 0.3181, 0.6303, 0.7202], ["Al", 0.5863, 0.857, 0.7364], ["Al", 0.2222, 0.6423, 0.8395], ["O", 0.9662, 0.9711, 0.6535], ["O", 0.0234, 0.9964, 0.7536], ["O", 0.3172, 0.8858, 0.7857], ["O", 0.6684, 0.8242, 0.9609], ["N", 0.1529, 0.31, 0.6585], ["N", 0.4938, 0.7462, 0.7027], ["Al", 0.6867, 0.1631, 0.945], ["O", 0.9868, 0.405, 0.9113], ["Al", 0.0122, 0.3626, 0.6704], ["O", 0.5134, 0.3617, 0.7732], ["Al", 0.8489, 0.2332, 0.7853], ["Al", 0.0076, 0.1309, 0.6703], ["Al", 0.8501, 0.0636, 0.8413], ["Al", 0.6002, 0.3669, 0.8558], ["Al", 0.1827, 0.2148, 0.9348], ["O", 0.1894, 0.6856, 0.9091], ["O", 0.0348, 0.5638, 0.9618], ["O", 0.1428, 0.6276, 0.8056], ["Al", 0.9198, 0.2294, 0.9003], ["Al", 0.0592, 0.651, 0.7271], ["O", 0.7449, 0.1182, 0.9122], ["N", 0.3714, 0.0838, 0.7461], ["O", 0.7842, 0.0988, 0.9642], ["O", 0.0671, 0.8503, 0.8032], ["Al", 0.3196, 0.3885, 0.6807], ["O", 0.3901, 0.7207, 0.8189], ["O", 0.1766, 0.8378, 0.653], ["N", 0.3387, 0.7059, 0.6516], ["O", 0.5044, 0.5291, 0.9579], ["Al", 0.619, 0.1525, 0.8343], ["O", 0.2484, 0.451, 0.7103]]}, "structure_after_r2scan": {"lattice_angstrom": [[9.567, 5.524, 0.0], [-9.567, 5.524, 0.0], [0.0, 0.0, 45.726]], "sites_fractional": [["Ga", 0.0016, 0.4988, 0.6125], ["Ga", 0.1685, 0.8328, 0.6116], ["Ga", 0.9966, 0.9942, 0.6128], ["Ga", 0.1667, 0.3297, 0.6167], ["Ga", 0.3353, 0.6696, 0.6131], ["Ga", 0.3433, 0.1637, 0.6143], ["Ga", 0.4923, 0.5007, 0.6149], ["Ga", 0.6686, 0.8316, 0.6134], ["Ga", 0.5115, 0.9987, 0.615], ["Ga", 0.6691, 0.34, 0.6137], ["Ga", 0.8369, 0.6667, 0.6108], ["Ga", 0.8373, 0.1678, 0.6167], ["N", 0.1653, 0.6661, 0.5982], ["N", 0.3415, 0.9976, 0.6], ["N", 0.1712, 0.1622, 0.6019], ["N", 0.3278, 0.4969, 0.5996], ["N", 0.5063, 0.8341, 0.5987], ["N", 0.5001, 0.3367, 0.6007], ["N", 0.6649, 0.6615, 0.5998], ["N", 0.8329, 0.0006, 0.5997], ["N", 0.6711, 0.172, 0.6014], ["N", 0.8351, 0.4995, 0.5985], ["N", 0.003, 0.8345, 0.5983], ["N", 0.0024, 0.331, 0.6], ["Ga", 0.1665, 0.6663, 0.5563], ["Ga", 0.3351, 0.9998, 0.557], ["Ga", 0.1676, 0.1668, 0.5579], ["Ga", 0.3318, 0.4991, 0.5573], ["Ga", 0.5008, 0.8336, 0.5567], ["Ga", 0.5, 0.3344, 0.5573], ["Ga", 0.6654, 0.6657, 0.5569], ["Ga", 0.8326, 0.0005, 0.5571], ["Ga", 0.6678, 0.1673, 0.5578], ["Ga", 0.8338, 0.4996, 0.5563], ["Ga", 0.0008, 0.834, 0.556], ["Ga", 0.0006, 0.3326, 0.5575], ["N", 0.0, 0.5, 0.5428], ["N", 0.1667, 0.8333, 0.5428], ["N", 0.0, 0.0, 0.5428], ["N", 0.1667, 0.3333, 0.5428], ["N", 0.3333, 0.6667, 0.5428], ["N", 0.3333, 0.1667, 0.5428], ["N", 0.5, 0.5, 0.5428], ["N", 0.6667, 0.8333, 0.5428], ["N", 0.5, 0.0, 0.5428], ["N", 0.6667, 0.3333, 0.5428], ["N", 0.8333, 0.6667, 0.5428], ["N", 0.8333, 0.1667, 0.5428], ["Ga", 0.0, 0.5, 0.5], ["Ga", 0.1667, 0.8333, 0.5], ["Ga", 0.0, 0.0, 0.5], ["Ga", 0.1667, 0.3333, 0.5], ["Ga", 0.3333, 0.6667, 0.5], ["Ga", 0.3333, 0.1667, 0.5], ["Ga", 0.5, 0.5, 0.5], ["Ga", 0.6667, 0.8333, 0.5], ["Ga", 0.5, 0.0, 0.5], ["Ga", 0.6667, 0.3333, 0.5], ["Ga", 0.8333, 0.6667, 0.5], ["Ga", 0.8333, 0.1667, 0.5], ["N", 0.1667, 0.6667, 0.486], ["N", 0.3333, 1.0, 0.486], ["N", 0.1667, 0.1667, 0.486], ["N", 0.3333, 0.5, 0.486], ["N", 0.5, 0.8333, 0.486], ["N", 0.5, 0.3333, 0.486], ["N", 0.6667, 0.6667, 0.486], ["N", 0.8333, 1.0, 0.486], ["N", 0.6667, 0.1667, 0.486], ["N", 0.8333, 0.5, 0.486], ["N", 0.0, 0.8333, 0.486], ["N", 1.0, 0.3333, 0.486], ["Ga", 0.1667, 0.6667, 0.4432], ["Ga", 0.3333, 1.0, 0.4432], ["Ga", 0.1667, 0.1667, 0.4432], ["Ga", 0.3333, 0.5, 0.4432], ["Ga", 0.5, 0.8333, 0.4432], ["Ga", 0.5, 0.3333, 0.4432], ["Ga", 0.6667, 0.6667, 0.4432], ["Ga", 0.8333, 1.0, 0.4432], ["Ga", 0.6667, 0.1667, 0.4432], ["Ga", 0.8333, 0.5, 0.4432], ["Ga", 0.0, 0.8333, 0.4432], ["Ga", 1.0, 0.3333, 0.4432], ["N", 0.0, 0.5, 0.4292], ["N", 0.1667, 0.8333, 0.4292], ["N", 0.0, 0.0, 0.4292], ["N", 0.1667, 0.3333, 0.4292], ["N", 0.3333, 0.6667, 0.4292], ["N", 0.3333, 0.1667, 0.4292], ["N", 0.5, 0.5, 0.4292], ["N", 0.6667, 0.8333, 0.4292], ["N", 0.5, 0.0, 0.4292], ["N", 0.6667, 0.3333, 0.4292], ["N", 0.8333, 0.6667, 0.4292], ["N", 0.8333, 0.1667, 0.4292], ["Ga", 0.0, 0.5, 0.3864], ["Ga", 0.1667, 0.8333, 0.3864], ["Ga", 0.0, 0.0, 0.3864], ["Ga", 0.1667, 0.3333, 0.3864], ["Ga", 0.3333, 0.6667, 0.3864], ["Ga", 0.3333, 0.1667, 0.3864], ["Ga", 0.5, 0.5, 0.3864], ["Ga", 0.6667, 0.8333, 0.3864], ["Ga", 0.5, 0.0, 0.3864], ["Ga", 0.6667, 0.3333, 0.3864], ["Ga", 0.8333, 0.6667, 0.3864], ["Ga", 0.8333, 0.1667, 0.3864], ["N", 0.1667, 0.6667, 0.3724], ["N", 0.3333, 1.0, 0.3724], ["N", 0.1667, 0.1667, 0.3724], ["N", 0.3333, 0.5, 0.3724], ["N", 0.5, 0.8333, 0.3724], ["N", 0.5, 0.3333, 0.3724], ["N", 0.6667, 0.6667, 0.3724], ["N", 0.8333, 1.0, 0.3724], ["N", 0.6667, 0.1667, 0.3724], ["N", 0.8333, 0.5, 0.3724], ["N", 0.0, 0.8333, 0.3724], ["N", 1.0, 0.3333, 0.3724], ["H", 0.3333, 1.0, 0.3501], ["H", 0.1667, 0.1667, 0.3501], ["H", 0.3333, 0.5, 0.3501], ["H", 0.5, 0.8333, 0.3501], ["H", 0.6667, 0.6667, 0.3501], ["H", 0.6667, 0.1667, 0.3501], ["H", 0.8333, 0.5, 0.3501], ["H", 0.0, 0.8333, 0.3501], ["H", 1.0, 0.3333, 0.3501], ["Ga", 0.0016, 0.5065, 0.001], ["Ga", 0.1696, 0.836, 0.001], ["Ga", 0.9901, 0.9897, 0.9975], ["Ga", 0.1657, 0.3327, 0.0011], ["Ga", 0.3342, 0.671, 0.0014], ["Ga", 0.3248, 0.1666, 0.9971], ["Ga", 0.4981, 0.5001, 0.0007], ["Ga", 0.6634, 0.8376, 0.0012], ["Ga", 0.4997, 0.0072, 0.9994], ["Ga", 0.6787, 0.3391, 0.994], ["Ga", 0.8303, 0.6655, 0.0021], ["Ga", 0.8278, 0.1605, 0.0016], ["N", 0.1671, 0.6709, 0.0158], ["N", 0.3329, 0.0061, 0.0134], ["N", 0.1583, 0.1606, 0.0127], ["N", 0.3325, 0.4987, 0.0151], ["N", 0.4999, 0.8418, 0.0144], ["N", 0.5004, 0.3312, 0.01], ["N", 0.6625, 0.6671, 0.0148], ["N", 0.8342, 0.9972, 0.0152], ["N", 0.6653, 0.171, 0.0139], ["N", 0.8321, 0.5004, 0.0144], ["N", 0.0008, 0.8325, 0.0135], ["N", 0.9978, 0.3337, 0.0125], ["Ga", 0.1667, 0.6674, 0.0575], ["Ga", 0.3339, 0.0013, 0.0564], ["Ga", 0.1654, 0.1649, 0.056], ["Ga", 0.3337, 0.5001, 0.0572], ["Ga", 0.5003, 0.8352, 0.0568], ["Ga", 0.5009, 0.3323, 0.0549], ["Ga", 0.6658, 0.6667, 0.0571], ["Ga", 0.8341, 0.9994, 0.0571], ["Ga", 0.6658, 0.1677, 0.0562], ["Ga", 0.8321, 0.4989, 0.0566], ["Ga", 0.0004, 0.8338, 0.0565], ["Ga", 0.9997, 0.3335, 0.0564], ["N", 0.0, 0.5, 0.0708], ["N", 0.1667, 0.8333, 0.0708], ["N", 0.0, 0.0, 0.0708], ["N", 0.1667, 0.3333, 0.0708], ["N", 0.3333, 0.6667, 0.0708], ["N", 0.3333, 0.1667, 0.0708], ["N", 0.5, 0.5, 0.0708], ["N", 0.6667, 0.8333, 0.0708], ["N", 0.5, 0.0, 0.0708], ["N", 0.6667, 0.3333, 0.0708], ["N", 0.8333, 0.6667, 0.0708], ["N", 0.8333, 0.1667, 0.0708], ["Ga", 0.0, 0.5, 0.1136], ["Ga", 0.1667, 0.8333, 0.1136], ["Ga", 0.0, 0.0, 0.1136], ["Ga", 0.1667, 0.3333, 0.1136], ["Ga", 0.3333, 0.6667, 0.1136], ["Ga", 0.3333, 0.1667, 0.1136], ["Ga", 0.5, 0.5, 0.1136], ["Ga", 0.6667, 0.8333, 0.1136], ["Ga", 0.5, 0.0, 0.1136], ["Ga", 0.6667, 0.3333, 0.1136], ["Ga", 0.8333, 0.6667, 0.1136], ["Ga", 0.8333, 0.1667, 0.1136], ["N", 0.1667, 0.6667, 0.1276], ["N", 0.3333, 1.0, 0.1276], ["N", 0.1667, 0.1667, 0.1276], ["N", 0.3333, 0.5, 0.1276], ["N", 0.5, 0.8333, 0.1276], ["N", 0.5, 0.3333, 0.1276], ["N", 0.6667, 0.6667, 0.1276], ["N", 0.8333, 1.0, 0.1276], ["N", 0.6667, 0.1667, 0.1276], ["N", 0.8333, 0.5, 0.1276], ["N", 0.0, 0.8333, 0.1276], ["N", 1.0, 0.3333, 0.1276], ["Ga", 0.1667, 0.6667, 0.1704], ["Ga", 0.3333, 1.0, 0.1704], ["Ga", 0.1667, 0.1667, 0.1704], ["Ga", 0.3333, 0.5, 0.1704], ["Ga", 0.5, 0.8333, 0.1704], ["Ga", 0.5, 0.3333, 0.1704], ["Ga", 0.6667, 0.6667, 0.1704], ["Ga", 0.8333, 1.0, 0.1704], ["Ga", 0.6667, 0.1667, 0.1704], ["Ga", 0.8333, 0.5, 0.1704], ["Ga", 0.0, 0.8333, 0.1704], ["Ga", 1.0, 0.3333, 0.1704], ["N", 0.0, 0.5, 0.1844], ["N", 0.1667, 0.8333, 0.1844], ["N", 0.0, 0.0, 0.1844], ["N", 0.1667, 0.3333, 0.1844], ["N", 0.3333, 0.6667, 0.1844], ["N", 0.3333, 0.1667, 0.1844], ["N", 0.5, 0.5, 0.1844], ["N", 0.6667, 0.8333, 0.1844], ["N", 0.5, 0.0, 0.1844], ["N", 0.6667, 0.3333, 0.1844], ["N", 0.8333, 0.6667, 0.1844], ["N", 0.8333, 0.1667, 0.1844], ["Ga", 0.0, 0.5, 0.2272], ["Ga", 0.1667, 0.8333, 0.2272], ["Ga", 0.0, 0.0, 0.2272], ["Ga", 0.1667, 0.3333, 0.2272], ["Ga", 0.3333, 0.6667, 0.2272], ["Ga", 0.3333, 0.1667, 0.2272], ["Ga", 0.5, 0.5, 0.2272], ["Ga", 0.6667, 0.8333, 0.2272], ["Ga", 0.5, 0.0, 0.2272], ["Ga", 0.6667, 0.3333, 0.2272], ["Ga", 0.8333, 0.6667, 0.2272], ["Ga", 0.8333, 0.1667, 0.2272], ["N", 0.1667, 0.6667, 0.2412], ["N", 0.3333, 1.0, 0.2412], ["N", 0.1667, 0.1667, 0.2412], ["N", 0.3333, 0.5, 0.2412], ["N", 0.5, 0.8333, 0.2412], ["N", 0.5, 0.3333, 0.2412], ["N", 0.6667, 0.6667, 0.2412], ["N", 0.8333, 1.0, 0.2412], ["N", 0.6667, 0.1667, 0.2412], ["N", 0.8333, 0.5, 0.2412], ["N", 0.0, 0.8333, 0.2412], ["N", 1.0, 0.3333, 0.2412], ["H", 0.3333, 1.0, 0.2635], ["H", 0.1667, 0.1667, 0.2635], ["H", 0.3333, 0.5, 0.2635], ["H", 0.5, 0.8333, 0.2635], ["H", 0.6667, 0.6667, 0.2635], ["H", 0.6667, 0.1667, 0.2635], ["H", 0.8333, 0.5, 0.2635], ["H", 0.0, 0.8333, 0.2635], ["H", 1.0, 0.3333, 0.2635], ["O", 0.9575, 0.344, 0.7094], ["Al", 0.8939, 0.701, 0.8159], ["O", 0.0253, 0.5401, 0.8623], ["O", 0.9901, 0.1527, 0.9225], ["Al", 0.547, 0.6581, 0.6764], ["Zr", 0.7998, 0.9695, 0.9304], ["O", 0.918, 0.2296, 0.8623], ["N", 0.3214, 0.66, 0.9618], ["Al", 0.9036, 0.371, 0.8461], ["O", 0.5327, 0.1523, 0.7986], ["O", 0.0897, 0.8145, 0.7383], ["Al", 0.5066, 0.8111, 0.8411], ["O", 0.9482, 0.3654, 0.8094], ["O", 0.494, 0.0494, 0.9577], ["O", 0.2257, 0.5033, 0.8602], ["Al", 0.329, 0.012, 0.9418], ["Zr", 0.3602, 0.2676, 0.7431], ["Al", 0.843, 0.0279, 0.7355], ["N", 0.0008, 0.5103, 0.6547], ["O", 0.8172, 0.3464, 0.7617], ["N", 0.4226, 0.3266, 0.7003], ["O", 0.058, 0.8988, 0.9088], ["O", 0.7102, 0.997, 0.7096], ["N", 0.4485, 0.1729, 0.8495], ["Al", 0.6572, 0.5158, 0.7882], ["Al", 0.0726, 0.1398, 0.78], ["O", 0.726, 0.3207, 0.8522], ["Al", 0.438, 0.0246, 0.7736], ["N", 0.7505, 0.7611, 0.9149], ["Al", 0.8067, 0.3558, 0.7233], ["Zr", 0.0565, 0.7438, 0.8806], ["Al", 0.4847, 0.069, 0.7211], ["O", 0.8829, 0.8282, 0.7081], ["O", 0.8031, 0.6623, 0.9623], ["Zr", 0.7163, 0.7496, 0.8706], ["O", 0.8113, 0.9607, 0.8769], ["O", 0.9185, 0.6297, 0.9156], ["Al", 0.3618, 0.9869, 0.8631], ["O", 0.3288, 0.0109, 0.9028], ["O", 0.4437, 0.5045, 0.6551], ["O", 0.7406, 0.1242, 0.8172], ["O", 0.6787, 0.8762, 0.8284], ["O", 0.7395, 0.7016, 0.8062], ["O", 0.5356, 0.9859, 0.7486], ["O", 0.3859, 0.9462, 0.6934], ["O", 0.5623, 0.4204, 0.8226], ["O", 0.1923, 0.2871, 0.7559], ["N", 0.2348, 0.1277, 0.7987], ["O", 0.5113, 0.9701, 0.8518], ["Al", 0.2748, 0.9916, 0.6736], ["Al", 0.7052, 0.1047, 0.681], ["N", 0.2475, 0.2385, 0.8979], ["O", 0.8678, 0.6804, 0.6511], ["Al", 0.0546, 0.9394, 0.7203], ["O", 0.677, 0.6286, 0.6895], ["O", 0.6979, 0.5967, 0.7538], ["Al", 0.8474, 0.5279, 0.6689], ["N", 0.9454, 0.026, 0.8138], ["Al", 0.6553, 0.6679, 0.9477], ["Al", 0.2646, 0.7041, 0.7836], ["Al", 0.8233, 0.795, 0.6704], ["O", 0.3987, 0.1467, 0.6535], ["O", 0.6815, 0.3888, 0.6542], ["Al", 0.1655, 0.935, 0.7714], ["Al", 0.3298, 0.5147, 0.949], ["Al", 0.965, 0.5009, 0.7857], ["Al", 0.7735, 0.8715, 0.7969], ["O", 0.8862, 0.713, 0.8549], ["O", 0.2732, 0.1307, 0.9556], ["O", 0.5578, 0.4735, 0.8797], ["O", 0.8376, 0.5419, 0.7985], ["Al", 0.1892, 0.6884, 0.9473], ["Al", 0.889, 0.4754, 0.9354], ["Al", 0.0993, 0.002, 0.8235], ["Al", 0.1397, 0.5182, 0.8934], ["O", 0.1579, 0.9709, 0.8576], ["O", 0.204, 0.8499, 0.9593], ["Al", 0.0646, 0.2899, 0.7317], ["O", 0.9949, 0.1212, 0.7097], ["O", 0.2047, 0.3404, 0.9608], ["Al", 0.4287, 0.2388, 0.809], ["Al", 0.1679, 0.6726, 0.6648], ["N", 0.7335, 0.3388, 0.9543], ["Al", 0.1982, 0.0584, 0.8912], ["O", 0.2407, 0.7955, 0.8583], ["O", 0.6733, 0.7957, 0.6532], ["O", 0.377, 0.7017, 0.7549], ["N", 0.64, 0.2159, 0.7019], ["N", 0.8643, 0.1805, 0.6583], ["Zr", 0.3587, 0.4362, 0.8791], ["Al", 0.9184, 0.7817, 0.9331], ["Al", 0.4495, 0.8419, 0.6753], ["O", 0.2848, 0.5, 0.9121], ["Al", 0.7719, 0.6408, 0.721], ["O", 0.7175, 0.8833, 0.7598], ["O", 0.1668, 0.0303, 0.6925], ["O", 0.952, 0.946, 0.9572], ["Al", 0.5359, 0.2836, 0.6789], ["O", 0.5139, 0.693, 0.8673], ["N", 0.9307, 0.173, 0.7614], ["N", 0.8681, 0.5436, 0.7099], ["O", 0.0906, 0.5725, 0.7562], ["O", 0.1826, 0.6634, 0.7031], ["O", 0.5723, 0.9913, 0.6544], ["Al", 0.306, 0.6203, 0.7201], ["Al", 0.5585, 0.8416, 0.7385], ["Al", 0.205, 0.635, 0.8396], ["O", 0.9528, 0.9642, 0.6531], ["O", 0.0497, 0.0006, 0.7554], ["O", 0.2864, 0.8746, 0.7835], ["O", 0.6568, 0.8186, 0.9613], ["N", 0.1436, 0.3022, 0.659], ["N", 0.4823, 0.7374, 0.7034], ["Al", 0.6748, 0.1583, 0.9451], ["O", 0.9738, 0.3982, 0.912], ["Al", 0.0052, 0.3576, 0.6711], ["O", 0.4989, 0.3583, 0.774], ["Al", 0.836, 0.2253, 0.7858], ["Al", 0.9987, 0.1226, 0.671], ["Al", 0.833, 0.0566, 0.8414], ["Al", 0.5836, 0.3572, 0.8567], ["Al", 0.1674, 0.206, 0.9348], ["O", 0.1747, 0.6775, 0.9093], ["O", 0.0228, 0.5605, 0.9621], ["O", 0.1158, 0.6223, 0.8075], ["Al", 0.9061, 0.2234, 0.9005], ["Al", 0.0498, 0.6477, 0.727], ["O", 0.7313, 0.1127, 0.9124], ["N", 0.3593, 0.0828, 0.7453], ["O", 0.77, 0.0921, 0.9646], ["O", 0.0457, 0.8433, 0.8029], ["Al", 0.3105, 0.3814, 0.6812], ["O", 0.3667, 0.7131, 0.8173], ["O", 0.1738, 0.8342, 0.653], ["N", 0.333, 0.6991, 0.6523], ["O", 0.4938, 0.5246, 0.9584], ["Al", 0.6004, 0.1435, 0.8341], ["O", 0.2359, 0.4413, 0.7104]]}, "definitions": "The barrier for holes is the channel's valence edge less the insulator's, and that for electrons is the insulator's conduction edge less the channel's. By our own rule, the glass's valence edge passes over one filled level for every 20 anions, which in oxides usually puts it 0.2 to 0.7 eV under the highest, and with nitrogen can put it further. Its conduction edge passes over up to as many empty levels that are spread over fewer than ten atoms.", "run_times": ["r²SCAN and HSE06 on the channel's crystal (4 atoms): 11 s on 16 vCPUs (Intel Xeon).", "melt, quench and vibrations of the glass with PET-MAD, 6 runs (123 atoms): 1,452 to 2,868 s each on 4 vCPUs (AMD EPYC, Intel Xeon).", "r²SCAN relaxation of the glass in the DFT code, 6 runs (123 atoms): 143 to 448 s each on 16 vCPUs (AMD EPYC, Intel Xeon).", "levels of the glass in the DFT code, once with HSE06 and twice with dielectric-dependent PBE0, 6 runs (123 atoms): 158 to 233 s each on 16 vCPUs (AMD EPYC, Intel Xeon).", "melt and quench of the insulator on the channel with PET-MAD, 10 runs (306 atoms): 778 to 1,897 s each on 16 vCPUs (AMD EPYC, Intel Xeon).", "r²SCAN relaxation of the stack in the DFT code, 10 runs (396 atoms): 290 to 830 s each on 16 vCPUs (AMD EPYC)."]}